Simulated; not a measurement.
{"formula": "Cu3NbSe4", "space_group": "P-43m", "property": "relaxed structure and ground state", "method": {"name": "PBEsol", "program": "dft", "in_general": "The crystal is relaxed with density functional theory in a plane-wave PAW code, using PBEsol, a GGA functional, with spin. DFT starts from a learned potential's guess (PET-MAD or PET-OMat) where that lies near the starting structure, and from the starting structure too where the guess goes far. A few collinear magnetic orders are tried wherever a moment survives, and the relaxation keeps the starting symmetry unless such an order lowers it. All this is at 0 K, for perfectly ordered crystals, without zero-point energy, spin–orbit coupling, a Hubbard U or long-range dispersion forces."}, "structure": {"cell": {"a": 5.59}, "sites": [["Cu", "3c", 0, 0.5, 0.5], ["Nb", "1b", 0.5, 0.5, 0.5], ["Se", "4e", 0.2477, 0.2477, 0.2477]], "relaxed_in": "PBEsol", "starting_structure": "a calculated one from the Materials Project", "before_relaxation": {"space_group": "P-43m", "cell": {"a": 5.665}, "sites": [["Cu", "3c", 0, 0.5, 0.5], ["Nb", "1b", 0.5, 0.5, 0.5], ["Se", "4e", 0.2499, 0.2499, 0.2499]]}}, "values": {"volume_Å3_per_atom": 21.83, "density_g_per_cm3": 5.7, "formation_energy_eV_per_atom": -0.487, "band_gap_eV": 1.33, "least_direct_gap_eV": 1.79, "magnetic_order": "none"}, "notes_on_the_results": {"notes": ["Relaxed Cu₃NbSe₄: space group P-43m, 8 atoms in the primitive cell, 21.83 Å³ per atom, 5.70 g/cm³", "Neighbours: Cu has 4 Se at 2.43 Å and 2 Nb at 2.79 Å [CuSe₄ tetrahedron]. Nb has 4 Se at 2.44 Å and 6 Cu at 2.79 Å [NbSe₄ tetrahedron]. Se has 3 Cu at 2.43 Å and 1 Nb at 2.44 Å. The shortest Cu–Cu distance is 3.95 Å.", "Formation energy: −0.487 eV per atom, from fcc Cu (space group Fm-3m), bcc Nb (space group Im-3m) and trigonal Se (space group P3_121).", "Magnetism: no moments survive from a start with parallel spins.", "Band gap (PBEsol): 1.33 eV, indirect, from R to X. The least direct gap is 1.79 eV, at X."]}, "run_times": {"this_calculation": ["PBEsol single point, 2 runs (8 atoms): 7 s (54 k-points, spin-polarised) and 7 s (256 k-points) on 4 vCPUs (AMD EPYC).", "PBEsol relaxation (8 atoms, 54 k-points, 5 steps): 8 s on 4 vCPUs (AMD EPYC).", "PBEsol single point with band energies, 2 runs (8 atoms, 54 k-points): 7 s (bands at 21 k-points) and 11 s (bands at 36 k-points) on 4 vCPUs (AMD EPYC).", "Together these used 2.7 vCPU-minutes."]}}